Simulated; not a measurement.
{"title": "Selective deposition: H₂ [hydrogen] on what Mo(C₆H₆)₂ [bis(benzene)molybdenum] leaves on hydroxylated monoclinic ZrO₂(-111), with 4.5 bridging OH per nm²", "notation": "A star marks what is bound to the surface. ·H marks a molecule or ligand that has taken up a hydrogen. C₆H₆ is benzene. Where an atom is called the face's, it may be the fragment's.", "series": [{"series": "Selective deposition: H₂ [hydrogen] on what Mo(C₆H₆)₂ [bis(benzene)molybdenum] leaves on each surface", "what_changes": "the surface"}, {"series": "Selective deposition: H₂ [hydrogen] on what each precursor leaves on hydroxylated monoclinic ZrO₂(-111), with 4.5 bridging OH per nm²", "what_changes": "the precursor"}, {"series": "Selective deposition: each co-reactant on what Mo(C₆H₆)₂ [bis(benzene)molybdenum] leaves on hydroxylated monoclinic ZrO₂(-111), with 4.5 bridging OH per nm²", "what_changes": "the co-reactant"}], "method": {"slab": "The slab was cut from the bulk crystal, with 3 trilayers, of which the lowest is held. Water was split on it, at places that were sought with the learned potential PET-MAD and ranked in r²SCAN+rVV10. Its back has the same ending, which is held too. It carries the product of the fastest first reaction that was found, Mo(C₆H₆)₂ → Mo(C₆H₆)* + C₆H₆. For this record DFT relaxed all but the 45 held atoms of the slab's 139 (MoZr₃₆C₆H₁₈O₇₈), in a periodic cell of 11.97 by 12.18 Å at 114° (1.33 nm²) that is 30 Å high.", "dft": "Plane-wave PAW DFT, with a cutoff of 540 eV (around which the plane waves fade out), the Γ point alone, Gaussian smearing of 0.01 eV and a dipole correction. Each gas is one molecule in a box, at the same cutoff. Structures were converged on r²SCAN+rVV10's own forces, to 0.03 eV/Å unless a doubt says otherwise, by our optimiser, in which a learned potential only chooses the next point. Each energy is then a single point with a search for lower electronic states, magnetic ones included. The values in HSE06-D3(BJ), optB88-vdW, rev-vdW-DF2 and ωB97M-V are such single points on r²SCAN+rVV10's structures, and not those methods' own minima or saddles.", "search_for_poses": "The bound state is the lowest unreacted one that the searches for reactions met, so only places near the reacting sites were tried.", "search_for_reactions": "The sorts of reaction were chosen by rule, from the molecule's groups and the face's sites. Each was searched with the potential PET-MAD (PET-MAD-S 1.6, learned from r²SCAN without spin), with D3(BJ) added, from many docked starts at a few sites of each kind, by climbing from half-made bonds and by driving them. A second search with a learned potential proposed further paths. DFT followed the likeliest paths of the likeliest sorts, going by their tops and by how firmly their products are held. A product is its own path's, where one was joined, and a lower one may lie at another site. No barrier was searched for between the gas, the bound state and a path's own start. A lower path, or another reaction altogether, may exist.", "warnings": "The optimiser's points go through the program's interface for dynamics, which can warn of a trajectory's energy whenever the search jumps to an unrelated structure. A real change of electronic state at a given structure shows against its single point, and is then listed as a doubt.", "states": "All of these are r²SCAN+rVV10's, unless a key names another method. An atom's number is its place in the cell, and a bonded neighbour is any atom within about 1.3 times the sum of the covalent radii, which at a saddle can be a mere contact. An imaginary wavenumber is from DFT's curvature along a direction that the optimiser's model gave, so its size is a lower limit. Atoms' moments are Hirshfeld's. A slab's gap and edges are those of the whole thin slab at its k-points, surface states and underside included, so they aren't the material's own. Where a molecule has no bound empty level, its LUMO is a state of its box. The dipole is the whole cell's, and is positive where its positive end is on top. Positions are those of the molecule and the atoms that hold it, with the vacuum along +z."}, "known_errors": ["This method's transition states missed our check against measurements: r²SCAN+rVV10 put 18 of 19, mostly of small molecules on silicon and metals, lower against the gas than experiments do, and was off by 0.38 eV on average (76% of their mean size, or 3.7 decades in a rate at 250 °C), and rev-vdW-DF2 by 0.30 eV (59%). A second check judged r²SCAN+rVV10's mean errors by pass marks that we fixed beforehand. Its measurements are mostly of small molecules, and its desorptions mostly of weakly bound ones, near 200 K. The 55 free-energy barriers to desorption from metals were 22% off, mostly too high, which passes, but is no better than guessing one value for all (rev-vdW-DF2 was 30% off, mostly too low, and misses). Without Au and Ag r²SCAN+rVV10's error is 32%, which would miss. The 31 on bare oxides and graphite were 18% off, which passes (rev-vdW-DF2 was 29% off, and misses). The 20 prefactors of desorption were 1.5 decades off, mostly too high, which only just passes, but is no better than guessing one value for all. The 16 free-energy barriers to a first reaction on metals were 26% off, mostly too low, which misses (rev-vdW-DF2 was 26% off, mostly too low, and misses). The 14 free-energy barriers to a layer's decomposition on metals were 51% off, mostly too high, which misses, and is no better than guessing one value for all (rev-vdW-DF2 was 50% off, and misses). The worst was four times too high, in a perfect layer that left its fragments no free site, and 3 more layers gave no value. The 10 chances that a precursor reacts at a collision were 4.2 decades off, too high in 8, which misses, and is no better than guessing one value for all (rev-vdW-DF2 was 4.0 decades off, too high in 8, and misses). About half of those references are our estimates from the dose that saturates a face, whereas the calculation is for its best site. The 12 chances that H₂ or CH₄ reacts at a collision with a metal were 1.6 decades off, too high in 12, which passes (rev-vdW-DF2 was 1.0 decades off, too high in 10, and passes). The 43 full layers' densities were 27% off, which misses. On metals the outcome was right for 42 of 43 molecules that react on heating, and 18 of 27 that leave whole, which misses. Another 5 of its slowest cases hadn't ended. No rate was checked for a precursor of Mo, Ru or Hf, on a native oxide, or for any precursor on a layer.", "In r²SCAN+rVV10, 39 bound states moved by 0.02 eV on average (1% of the binding), and by 0.2 eV at most. The tops of 34 fastest reactions moved by 0.11 eV (11% of the barrier): four were lower by 0.1 to 0.5 eV, and three were higher, the worst by 0.8 and 1.2 eV. Once a slower reaction's top fell by 0.5 eV, which made it the fastest. Both searches share their potentials and their rules for sites, so they can miss the same path.", "Outside the rates, energies are electronic ones, extrapolated to no smearing, with no zero-point, thermal or entropy terms and no spin–orbit coupling. They hold for this slab and coverage, and the slab's size wasn't varied for this case.", "The face is one ideal slab, without steps, defects or impurities other than any that its description names, and it carries one such molecule in each cell.", "These are calculated steps on ideal slabs, and no forecast of whether or where a film grows, even where the methods agree. A rule that we built on such steps called 22 of 50 published cases of selective deposition rightly (44%), where always saying “no selectivity” gets 25."], "doubts": ["The fragment is taken as given. By r²SCAN+rVV10 at 250 °C and 10 Pa it forms at 10^-4.1 s⁻¹ for each site. That first reaction has doubts of its own."], "binding": {"value": {"quantity": "adsorption energy, which is negative where it binds. With its sign turned it's the barrier to desorption, if none lies in the way of adsorption", "eV": {"r²SCAN+rVV10": -0.11, "HSE06-D3(BJ)": -0.14, "optB88-vdW": -0.13, "rev-vdW-DF2": -0.1, "ωB97M-V": -0.13}, "agreement": "The slab's 5 methods with dispersion agree on the sign, and span 0.04 eV, or 36% of r²SCAN+rVV10's value."}, "held_by": "no bond or hydrogen bond, going by distances", "shortest_distances_Å": {"its H to the face's Zr": 3.29}, "states": {"the surface alone": {"bonded_neighbours_Å": {"Zr97": "O110 2.06, O95 2.14, O89 2.16, O119 2.18, O86 2.21, O107 2.23, O77 2.26", "H121": "O115 0.96"}, "bader_charges_e": {"Zr97": 2.67, "H121": 0.57}, "gap_eV": {"r²SCAN+rVV10": 1.44, "HSE06-D3(BJ)": 2.17}, "band_edges_from_the_vacuum_eV": {"r²SCAN+rVV10": {"highest_filled": -3.76, "lowest_empty": -2.32}, "HSE06-D3(BJ)": {"highest_filled": -4.16, "lowest_empty": -1.98}}, "dipole_e_Å": -0.14}, "the free molecule": {"bonded_neighbours_Å": {"H140": "H141 0.74", "H141": "H140 0.74"}, "bader_charges_e": {"H140": 0.0, "H141": 0.0}, "homo_lumo_gap_eV": {"r²SCAN+rVV10": 10.91, "HSE06-D3(BJ)": 11.49}}, "the bound molecule": {"bonded_neighbours_Å": {"Zr97": "O110 2.06, O95 2.14, O89 2.16, O119 2.19, O86 2.21, O107 2.23, O77 2.25", "H121": "O115 0.96", "H140": "H141 0.75", "H141": "H140 0.75"}, "bader_charges_e": {"Zr97": 2.67, "H121": 0.57, "H140": -0.03, "H141": 0.03, "sum over the atoms from the gas": -0.01}, "gap_eV": {"r²SCAN+rVV10": 1.44, "HSE06-D3(BJ)": 2.18}, "dipole_e_Å": -0.14}}, "vibrations": {"method": "r²SCAN+rVV10, harmonic, with imaginary wavenumbers written as negative", "moving_atoms": "H2", "zero_point_energy_less_the_reactants_eV": 0.07, "wavenumbers_per_cm": [4330, 436, 313, 184, 151, 83]}, "positions_Å": "O77 7.30 2.01 12.11; O86 8.98 3.67 13.39; O89 8.08 0.07 13.68; O95 6.55 3.89 14.24; Zr97 7.72 2.10 14.32; O107 9.82 1.55 14.81; O110 5.83 1.48 14.87; O115 6.03 -1.10 15.77; O119 8.59 3.15 16.03; H121 6.53 -0.44 16.27; H140 8.32 0.10 17.44; H141 8.41 0.82 17.27"}, "reactions": [{"sort": "transfer of its hydrogen to the fragment's C₆H₆", "equation": "Mo(C₆H₆)* + H₂ → MoH(C₆H₆·H)*", "reacting_bonds": {"where_the_product's_search_began": "with its hydrogen going to a CH bonded to two C and one Mo", "bonds_to_form": ["H141–C132", "Mo127–H140"], "bonds_to_break": ["H140–H141"], "bonds_free_to_break_or_stay": ["Mo127–C132"]}, "outcome": "No path for this step was found, so the barrier is unknown. The search ended thus: “The search hadn't ended after 540 DFT calculations.” The product is the lowest that a separate search with the potential found, relaxed by DFT. The product has a lower form, which DFT reached by first holding it as a triplet, and the way to it wasn't calculated. The reaction energy is that form's.", "doubts": ["Some of these results are doubtful; see the notes after them."], "values": [{"quantity": "reaction energy with all the products on the surface, from the reactants apart", "eV": {"r²SCAN+rVV10": -0.72, "HSE06-D3(BJ)": -0.8, "optB88-vdW": -0.37, "rev-vdW-DF2": -0.32, "ωB97M-V": -0.76}, "agreement": "The slab's 5 methods with dispersion agree on the sign, and span 0.48 eV, or 67% of r²SCAN+rVV10's value."}], "states": [{"state": "the settled product", "bonded_neighbours_Å": {"Mo127": "H140 1.86, O106 2.09, O120 2.20, C131 2.19, C133 2.23, C128 2.25, C130 2.26, C129 2.30", "C132": "H141 1.09, H138 1.10, C131 1.52, C133 1.53", "H140": "Mo127 1.86, Zr99 2.08", "H141": "C132 1.09"}, "bader_charges_e": {"Mo127": 1.42, "C132": 0.08, "H140": -0.56, "H141": 0.0}, "moments_muB": {"cell": 2.0, "Mo127": 1.52}, "gap_eV": {"r²SCAN+rVV10": 1.39, "HSE06-D3(BJ)": 2.32}, "dipole_e_Å": -0.12}], "positions_Å": {"the settled product": "Zr99 2.03 5.74 14.29; Mo127 3.69 5.12 16.97; C131 2.53 3.84 18.31; C132 3.42 2.62 18.11; C133 4.70 3.21 17.52; H138 3.62 2.07 19.05; H140 2.12 5.91 16.36; H141 2.97 1.93 17.40"}, "notes_on_the_results": {"doubts": ["The single point of the surface after the step has a force of 0.53 eV/Å, where the run that made its structure had 0.03."]}}, {"sort": "displacement of the fragment's C₆H₆", "equation": "Mo(C₆H₆)* + H₂ → Mo(H₂)* + C₆H₆, with the co-reactant's H–H bond parted", "reacting_bonds": {"where_the_product's_search_began": "at the grafted Mo", "bonds_to_form": ["Mo127–H141"], "bonds_to_break": ["Mo127–C128", "Mo127–C129", "Mo127–C130", "Mo127–C131", "Mo127–C132", "Mo127–C133"], "pairs_that_the_search_drew_together": ["Mo127–H140"], "bonds_free_to_break_or_stay": ["H140–H141"]}, "outcome": "No path for this step was found, so the barrier is unknown. The search ended thus: “The search hadn't ended after 540 DFT calculations.” The product is the lowest that a separate search with the potential found, relaxed by DFT. The product has a lower form, which a learned potential found and DFT relaxed, and the way to it wasn't calculated.", "values": [{"quantity": "reaction energy with the by-product in the gas, from the reactants apart", "eV": {"r²SCAN+rVV10": 2.23, "HSE06-D3(BJ)": 2.27, "optB88-vdW": 2.07, "rev-vdW-DF2": 2.03, "ωB97M-V": 2.52}, "agreement": "The slab's 5 methods with dispersion agree on the sign, and span 0.49 eV, or 22% of r²SCAN+rVV10's value."}, {"quantity": "the same, with the product in its settled form", "eV": {"r²SCAN+rVV10": 1.76, "HSE06-D3(BJ)": 1.82, "optB88-vdW": 1.86, "rev-vdW-DF2": 1.88, "ωB97M-V": 1.88}, "agreement": "The slab's 5 methods with dispersion agree on the sign, and span 0.12 eV, or 7% of r²SCAN+rVV10's value."}], "states": [{"state": "the surface after the step", "is": "a minimum", "lengths_Å": {"Mo127–H141": 1.78, "Mo127–H140": 1.69, "H140–H141": 2.12}, "bonded_neighbours_Å": {"Mo127": "H140 1.69, H141 1.78, O116 2.05, O106 2.14, O120 2.14, O95 2.20", "H140": "Mo127 1.69", "H141": "Mo127 1.78, Zr101 2.13"}, "bader_charges_e": {"Mo127": 1.32, "H140": -0.34, "H141": -0.48}, "gap_eV": {"r²SCAN+rVV10": 1.33, "HSE06-D3(BJ)": 2.2}, "band_edges_from_the_vacuum_eV": {"r²SCAN+rVV10": {"highest_filled": -3.87, "lowest_empty": -2.54}, "HSE06-D3(BJ)": {"highest_filled": -4.32, "lowest_empty": -2.12}}, "dipole_e_Å": -0.24, "other_bonds_since_the_reactants": "O95–Mo127, Zr101–H141 and O116–Mo127 formed, and Zr104–O116 parted"}, {"state": "the settled product", "bonded_neighbours_Å": {"Mo127": "H140 1.77, H141 1.80, O120 2.14, O116 2.18, O95 2.20, O106 2.22", "H140": "Mo127 1.77", "H141": "Mo127 1.80, Zr101 2.16"}, "bader_charges_e": {"Mo127": 1.34, "H140": -0.49, "H141": -0.52}, "moments_muB": {"cell": 2.0, "Mo127": 1.68}, "gap_eV": {"r²SCAN+rVV10": 1.23, "HSE06-D3(BJ)": 2.01}, "dipole_e_Å": -0.33}]}], "other_sorts_that_were_searched": [{"sort": "scission of its H–H bond across the fragment's bond to the face", "equation": "Mo(C₆H₆)* + H₂ → MoH(C₆H₆)* + H*, with that H on an atom that held the fragment", "outcome": "In DFT its product fell back, with no barrier."}], "rates": {"about": "Rates are by transition-state theory, from each named method's energies on r²SCAN+rVV10's structures, with a value for each temperature. The spread is the range of the methods' logarithms. rev-vdW-DF2 and optB88-vdW are close kin, so their agreement shows little. Gases are ideal, with their translation, rigid rotation, symmetry number and spin. Calculated vibrations are r²SCAN+rVV10's harmonic ones, of the whole molecule and of the surface's light atoms that it engages. A small imaginary one counts as real, and any under 50 cm⁻¹ is raised to that. Estimated vibrations come from a rule of ours, which turns a gas's rigid motions into soft vibrations and is fitted to calculated ones, so their prefactors are only typical ones. On 919 calculated states, most of them outside that fit, it misses the free energy's thermal part by 12% on average (about 13-fold in a rate at 280 °C), and by far more with bulky ligands, so it's shifted to match a like calculated state where there is one. Every site is taken to cover 0.2 nm², to match the calculated one, to ignore its neighbours and to trap each molecule that strikes it while it's empty. Desorption follows from that by detailed balance. “At once” marks a constant over kT/h, about 10¹³ s⁻¹, where this theory fails and no spread is given. A reaction's rate is how fast an unreacted site is converted for good, if that were its only reaction. A product can fall back until its by-product leaves, or until a further step uses it up, which is assumed to take a second. Only the time that a site spends unreacted is counted, so a rate can exceed that step's. The rate includes the wait for a molecule, so it can't exceed the collisions, and methods that all reach that limit may still differ on the barrier. Tunnelling, other conformers and a weakly bound molecule's free gliding are left out, so the spread isn't the whole error. These are single steps on an ideal face, and not rates of growth.", "celsius": [150, 250, 350, 450], "gas_pressure_Pa": 10, "log10_collisions_with_a_site_per_second": [5.3, 5.2, 5.2, 5.1], "the_whole_molecule": {"vibrations": "calculated", "entropy_of_adsorption_J_per_mol_K_at_250_C_and_1_bar": -79, "desorption": {"log10_prefactor_per_second_at_250_C": 13.1, "arrhenius_activation_energy_eV_at_250_C": {"r²SCAN+rVV10": 0.02, "optB88-vdW": 0.03, "HSE06-D3(BJ)": 0.05, "ωB97M-V": 0.04}, "log10_rate_constant_per_second": {"r²SCAN+rVV10": [12.9, 13.0, 13.0, 13.0], "rev-vdW-DF2": ["at once", "at once", 13.1, 13.1], "optB88-vdW": [12.7, 12.8, 12.9, 12.9], "HSE06-D3(BJ)": [12.5, 12.7, 12.7, 12.8], "ωB97M-V": [12.7, 12.8, 12.8, 12.8], "spread": [null, null, 0.4, 0.3]}}, "log10_share_of_sites_taken_if_it_did_not_react": {"r²SCAN+rVV10": [-7.6, -7.7, -7.8, -7.8], "rev-vdW-DF2": [-7.8, -7.9, -7.9, -7.9], "optB88-vdW": [-7.5, -7.6, -7.7, -7.7], "HSE06-D3(BJ)": [-7.3, -7.5, -7.6, -7.6], "ωB97M-V": [-7.4, -7.6, -7.6, -7.7], "spread": [0.5, 0.4, 0.3, 0.3]}}, "reactions": [{"equation": "Mo(C₆H₆)* + H₂ → MoH(C₆H₆·H)*", "note": "No path was found, so it has no rate."}, {"equation": "Mo(C₆H₆)* + H₂ → Mo(H₂)* + C₆H₆, with the co-reactant's H–H bond parted", "note": "No path was found, so it has no rate."}]}, "notes_on_the_results": {"doubts": ["Every OH bridges two Zr, whereas half of those on the like face of HfO₂ are terminal, so the two differ in their sites as well as their cation."]}, "run_times": ["r²SCAN+rVV10 relaxation, with the learned potential PET-MAD choosing the steps, 16 runs (129 to 141 atoms): 143 to 586 s each on 16 vCPUs (AMD EPYC, Intel Xeon).", "r²SCAN+rVV10 single point, with a search for lower electronic states, 22 runs (129 to 141 atoms): 218 to 1,484 s each on 16 vCPUs (AMD EPYC, Intel Xeon).", "r²SCAN+rVV10 relaxation of a molecule in the DFT code, with the learned potential PET-MAD choosing the steps, 2 runs (2 to 12 atoms): 13 to 64 s each on 8 vCPUs (AMD EPYC, Intel Xeon).", "r²SCAN+rVV10 single point of a molecule in the DFT code, with a search for lower electronic states, 2 runs (2 to 12 atoms): 18 to 153 s each on 8 vCPUs (AMD EPYC, Intel Xeon).", "search for the step's paths with the learned potential PET-MAD and D3(BJ), 3 runs (141 atoms): 3,699 to 13,676 s each on 16 vCPUs (Intel Xeon).", "first guesses at the step's saddles with the learned potential PET-MAD and D3(BJ), 3 runs (141 atoms): 391 to 589 s each on 16 vCPUs (Intel Xeon).", "searches for saddles and their ends with a learned potential, and not DFT, 9 runs (141 atoms): 3 to 1,052 s each on one shared H100.", "turning groups about their bonds, with no energies, 3 runs: 3 s each on 4 vCPUs (AMD EPYC).", "checks of the proposed structures with the learned potential PET-MAD and D3(BJ), 3 runs (141 atoms): 416 to 721 s each on 8 vCPUs (AMD EPYC, Intel Xeon).", "r²SCAN+rVV10 search for saddles and their ends in the DFT code, with the learned potential PET-MAD choosing the steps, 3 runs (141 atoms): 5,716 to 9,836 s each on 32 vCPUs (AMD EPYC, Intel Xeon).", "search for the lowest product with the learned potential PET-MAD and D3(BJ), 2 runs (141 atoms): 578 to 822 s each on 16 vCPUs (AMD EPYC).", "r²SCAN+rVV10 search near a path's top in the DFT code, with the learned potential PET-MAD choosing the steps, 3 runs (141 atoms): 848 to 2,724 s each on 16 vCPUs (Intel Xeon).", "rev-vdW-DF2 single point, with a search for lower electronic states, 7 runs (129 to 141 atoms): 64 to 358 s each on 16 vCPUs (AMD EPYC, Intel Xeon).", "optB88-vdW single point, with a search for lower electronic states, 7 runs (129 to 141 atoms): 58 to 473 s each on 16 vCPUs (AMD EPYC, Intel Xeon).", "HSE06-D3(BJ) single point, with a search for lower electronic states, 7 runs (129 to 141 atoms): 536 to 2,200 s each on 16 vCPUs (AMD EPYC, Intel Xeon).", "ωB97M-V single point, with a search for lower electronic states, 5 runs (129 to 141 atoms): 2,592 to 9,287 s each on 16 vCPUs (Intel Xeon).", "anneals by molecular dynamics, and relaxations with a learned potential, and not DFT, 2 runs (129 to 141 atoms): 50 to 67 s each on one shared H100.", "rev-vdW-DF2 single point of a molecule in the DFT code, with a search for lower electronic states, 2 runs (2 to 12 atoms): 10 to 51 s each on 8 vCPUs (AMD EPYC, Intel Xeon).", "optB88-vdW single point of a molecule in the DFT code, with a search for lower electronic states, 2 runs (2 to 12 atoms): 10 to 92 s each on 8 vCPUs (AMD EPYC, Intel Xeon).", "HSE06-D3(BJ) single point of a molecule in the DFT code, with a search for lower electronic states, 2 runs (2 to 12 atoms): 9 to 124 s each on 8 vCPUs (AMD EPYC, Intel Xeon).", "a run of the DFT code that needed more memory (129 atoms): 3,852 s on 16 vCPUs (Intel Xeon).", "ωB97M-V single point, with a search for lower electronic states (129 atoms): 2,247 s on 32 vCPUs (Intel Xeon).", "ωB97M-V single point of a molecule in the DFT code, with a search for lower electronic states, 2 runs (2 to 12 atoms): 25 to 217 s each on 8 vCPUs (AMD EPYC, Intel Xeon).", "r²SCAN+rVV10 force constants by finite differences in the DFT code, 4 runs (139 to 141 atoms): 255 to 1,428 s each on 16 vCPUs (Intel Xeon).", "r²SCAN+rVV10 force constants by finite differences in the DFT code (2 atoms): 25 s on 8 vCPUs (AMD EPYC)."]}